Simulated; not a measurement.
{"formula": "YScO2(O2)", "space_group": "Cm", "property": "point defect", "of": {"defect": "Y vacancy"}, "method": {"name": "HSE06 supercell at one k-point, with the atoms held where r²SCAN left them after a search in PBEsol, and corrected for its size", "program": "VASP 6.6.1, with our DFT code for the band gap and the permittivities, and pydefect 0.10.1 for the correction"}, "notes": ["Charges from +3 to −3 were calculated, in a supercell of 78 atoms whose images lie 9.8 Å apart. There, at one mean-value k-point, away from Γ, VASP relaxed 29 defect structures with PBEsol, and then, with r²SCAN, the best at each charge that the defect held. A relaxation stops, often at its first step in the second functional, once it is predicted to gain under 4 meV more in the first or 8 meV in the second, and that gain is counted. One that runs out of steps may have up to 50 meV left. The size correction (after Kumagai and Oba) uses a static permittivity of 11.9 to 13.9 by axis.", "VASP then ran HSE06 on six of the defect's structures and on the perfect cell, with the atoms held. Those are the states that were stable in r²SCAN or might become so, and the hybrid hasn't tested any other charge. The valence-band top is the perfect cell's highest level, moved by r²SCAN's step from its k-point to the true top, and the gap of 5.4 eV is HSE06's by our DFT code.", "Each charge's spin was chosen at a k-point that splits degenerate levels, and in PBEsol unless another came close there, so a higher one may be the true one. Only the nearest neighbours are listed, so longer bonds may be left out.", "The remaining notes are on the crystal's structure and ground state.", "The gap in r²SCAN is typically 20 to 30% too narrow, by our tests."], "caution": "Some of these results are doubtful; see the notes after them.", "values": {"host_band_gap_eV": 5.45, "stable_charges": null, "transition_levels": [{"charges": "+2/0", "above_valence_band_eV": null, "below_conduction_band_eV": null}, {"charges": "0/-2", "above_valence_band_eV": null, "below_conduction_band_eV": null}, {"charges": "-2/-3", "above_valence_band_eV": null, "below_conduction_band_eV": null}]}, "structure": {"cell": {"a": 6.687, "b": 3.558, "c": 5.945, "beta": 96.06}, "sites": [["Y", "2a", 0, 0, 0], ["Sc", "2a", 0.3608, 0, 0.4551], ["O", "2a", 0.038, 0, 0.3874], ["O", "2a", 0.3278, 0, 0.0969], ["O", "2a", 0.5855, 0, 0.7637], ["O", "2a", 0.7762, 0, 0.6639]], "relaxed_in": "r²SCAN", "starting_structure": "a calculated one from the Alexandria database"}, "ground_state": {"method": "r²SCAN", "program": "our DFT code", "energy_above_hull_meV_per_atom": 76, "magnetic_order": "none"}, "notes_on_the_results": {"notes": ["As the Fermi level rises through the gap, the defect's charge seems to go from +2 to 0, then −2, then −3. (+2/0) isn't settled: at a charge of +1, a further electron may well be held like the one before it, but this method can't show by how much. Whatever that state's energy, the charges +2 and 0 cross 0.87 eV above the valence-band top and 4.58 eV below the conduction-band bottom. The charge of 0 may not be stable at all, since the state at a charge of +1 may lie lower. (0/−2) isn't settled, and came out 1.31 eV above the valence-band top and 4.14 eV below the conduction-band bottom. It takes more than one electron at once, but there the charge −1 lies 0.03 eV higher, so near that a negative U isn't shown. (−2/−3) isn't settled, and came out 1.89 eV above the valence-band top and 3.56 eV below the conduction-band bottom.", "Counting from the valence-band top, the study from r²SCAN's energies, in the same gap, has (+2/0) unsettled at 0.67 eV; (0/−2) unsettled at 1.25 eV; (−2/−3) at 2.16 eV. That study's energy at a charge of −2 isn't plain r²SCAN's, whose self-interaction tends to spread a carrier. The trapped hole's energy is taken from its orbital, as calculated in the same structure without that carrier. Not all of that study's levels are settled.", "At a charge of 0, with three unpaired electrons and 57% of the atoms' spin on three O, its 7 nearest O (at first 2.21 to 2.37 Å away) move about 0.1 Å outwards. At a charge of +2, with three unpaired electrons and 86% of the atoms' spin on six O, one O atom nearby moves 1.2 Å, and then has 1 O at 1.35 Å. At a charge of −2, with one unpaired electron and 89% of the atoms' spin on two O, its 7 nearest O (at first 2.21 to 2.37 Å away) move about 0.15 Å outwards. At a charge of −3, its 7 nearest O (at first 2.21 to 2.37 Å away) move about 0.15 Å outwards.", "At a charge of +2, HSE06 leaves a force of 1.2 eV/Å, net of any in the perfect cell, on an atom, so that state might gain up to some tenths of an eV by relaxing. With self-interaction taken out, the study in r²SCAN traps a hole 2.16 eV from the valence-band top, at a charge of −2. Methods can differ by half an eV or more on such a carrier, even on one structure.", "The study in r²SCAN has these doubts, which the hybrid hasn't tested. Two or more of the vacancy's holes can bond the anions around it in many ways, and the search began from few of those. In our tests on cations' vacancies a wider one lowered some states by over 1 eV, and changed the stable charges of 25 of 38, mostly by adding a positive one low in the gap. So at the charges that hold that many holes the energy may be too high, and a stable charge or a level may be missing or wrong.", "HSE06 often makes so wide a gap too narrow, by a few tenths of an eV or, in the widest, by over 2 eV, so levels may lie further from one edge or both than is given, and one just inside the true gap may be missed."], "on_the_method": {"known_error": "This sort of defect wasn't checked systematically, but donors' levels deeper than 0.1 eV were 0.3 eV from measured ones on average, and anion vacancies' 0.5 eV."}}, "run_times": {"this_property": ["Our DFT code, r²SCAN single point (6 atoms, 128 k-points): 7 s on 4 vCPUs (Intel Xeon 6975P-C).", "Our DFT code, HSE06 single point with band energies (6 atoms, 100 k-points, bands at 5 k-points): 29 s on 16 vCPUs (AMD EPYC).", "Our DFT code, r²SCAN single point with band energies (6 atoms, 288 k-points, bands at 4 k-points): 7 s on 4 vCPUs (AMD EPYC).", "Our DFT code, r²SCAN DFPT Γ-point phonons, permittivity and Born charges with their ground state (6 atoms, 128 k-points, further k-points of its own for the field's response): 10 s on 16 vCPUs (AMD EPYC).", "pydefect, finite-size charge corrections, 48 runs: 2 to 7 s each on 4 vCPUs, summing to 1.9 min.", "Its runs, timed or not, include those on the perfect crystal, and the semilocal search for the defect's structures."]}}